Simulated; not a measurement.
{"formula": "LaNpSn6", "space_group": "P4/mmm", "property": "electric field gradients and quadrupole couplings", "method": {"name": "r²SCAN", "program": "dft", "known_error": "In our tests on 74 crystals, none a known magnet or with a U, 83 quadrupole couplings lay typically 10% from the measured ones, but small ones can be far off, and in four salts with nearly degenerate d orbitals Fe's Mössbauer splittings were mostly 1.6 to 3 times too large."}, "notes": ["The gradients are for atoms at rest. Vzz is the tensor's principal value of largest size. A coupling is the size of eQVzz/h, for the isotope's tabulated quadrupole moment Q (Stone, IAEA, INDC(NDS)-0833, 2021). A site's number counts its element's sites in the structure's order.", "Spin–orbit coupling is left out, which can move the gradients at and beside Np and Sn. In our tests it moved some heavy elements' by next to nothing, and Bi's in Bi₂Se₃ by over half.", "The gradients are those of the magnetic state, whose order, uneven filling of the orbitals or slight distortion can give a site a gradient or an asymmetry that the structure's symmetry forbids. Where it makes a site's atoms differ, the largest is given. An NQR line leaves out the hyperfine field of that order, which would split it.", "The remaining notes are on the crystal's structure and ground state.", "A partly filled 5f shell has several states in r²SCAN, and a calculation can end in one that is up to 0.1 eV per atom above the lowest, with another gap and another ranking of the magnetic orders. In our tests, r²SCAN's volumes for metals with moments on uranium, plutonium or americium ran from 6% too small to 15% too large.", "The ground state's moments on neptunium are the spins alone, without the orbital moments that spin–orbit coupling brings. The real moments on neptunium, and their order, may be quite different, and in many such metals they vanish.", "DFT can miss strong correlation in the 5f bands of neptunium, so the real states at the Fermi level may be quite different.", "r²SCAN can give a metal moments that are too large, or that the real one lacks, and can choose the wrong order."], "caution": "Some of these results are doubtful; see the notes after them.", "structure": {"cell": {"a": 4.761, "c": 9.443}, "sites": [["La", "1a", 0, 0, 0], ["Np", "1b", 0, 0, 0.5], ["Sn", "1c", 0.5, 0.5, 0], ["Sn", "1d", 0.5, 0.5, 0.5], ["Sn", "4i", 0, 0.5, 0.2561]], "relaxed_in": "r²SCAN", "starting_structure": "a calculated one from the Open Quantum Materials Database"}, "values": {"sites": {"La": {"Vzz_1e21_V_per_m2": 1.23, "asymmetry": 0.39, "Vzz_axis": "along c", "isotope": "139La", "quadrupole_coupling_size_MHz": 6.13, "highest_NQR_line_MHz": 1.29}, "Np": {"Vzz_1e21_V_per_m2": null}, "Sn1": {"Vzz_1e21_V_per_m2": 18.2, "asymmetry": 0.01}, "Sn2": {"Vzz_1e21_V_per_m2": 15.5, "asymmetry": 0.07}, "Sn3": {"Vzz_1e21_V_per_m2": 18.0, "asymmetry": 0.05}}}, "ground_state": {"method": "r²SCAN", "program": "dft", "energy_above_hull_meV_per_atom": 0, "magnetic_order": "antiferromagnetic"}, "notes_on_the_results": {"notes": ["In 10²¹ V/m², Vzz comes out as −4.6 (asymmetry 0.49) at Np. That isn't given as a value, since the f shell may be partly filled, and this calculation can't be relied on for which of its orbitals are filled.", "At La, a coarser mesh of k-points changes the gradient by 11%.", "At Sn1, Sn2 and Sn3, a coarser mesh of k-points may change the gradient by up to a quarter, or by 0.04 × 10²¹ V/m² where it is small."]}, "run_times": {"this_property": ["r²SCAN single point with electric field gradients, 2 runs (32 atoms, spin-polarised): 60 s (72 k-points) and 71 s (120 k-points) on 16 vCPUs (AMD EPYC)."]}}